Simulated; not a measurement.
{"formula": "Zr4TaN4", "space_group": "I4/m", "property": "relaxed structure and formation energy", "method": {"name": "r²SCAN", "program": "dft", "known_error": "On compounds other than oxides and halides in our tests, it missed measured formation enthalpies by 0.06 eV per atom and volumes by 1.6% on average. Its competing phases and elements may have used one too. Put on one zero, their energies agreed within 0.13 meV per atom in nine of ten, but about one magnetic run in fifty ended in another state."}, "notes": ["A learned potential took the relaxation's first steps, and DFT finished it. No distortion of lower symmetry was looked for, except any that an order of spins or orbitals brings, so the crystal may be unstable against one.", "The values with spin–orbit coupling rest on a further run, with no atom moved. All the others leave it out.", "The hull is built from a list of measured and predicted phases of these elements, in the same method. Most of those were relaxed by a learned potential and then loosely by DFT, which in a few left the potential's cell as it was.", "In our tests the cohesive energies of 22 transition metals missed by 0.4 eV per atom on average, and a compound carries its elements' errors in proportion.", "The states at the Fermi level are averaged over about 0.1 eV.", "The formation energy is relative to ω-Zr (lower in r²SCAN than its usual form), bcc Ta and N₂ molecules.", "Our list of phases has no other structure of this formula, so none was compared."], "structure": {"cell": {"a": 7.086, "c": 4.638}, "sites": [["Zr", "8h", 0.1985, 0.4003, 0], ["Ta", "2a", 0, 0, 0], ["N", "8h", 0.0976, 0.7045, 0]], "relaxed_in": "r²SCAN", "before_relaxation": {"source": "a calculated one from the Alexandria database", "space_group": "I4/m", "cell": {"a": 7.133, "c": 4.665}, "sites": [["Zr", "8h", 0.1976, 0.4003, 0], ["Ta", "2a", 0, 0, 0], ["N", "8h", 0.0975, 0.706, 0]]}}, "values": {"formation_energy_eV_per_atom": -1.664, "energy_above_hull_meV_per_atom": 73, "cohesive_energy_eV_per_atom": 7.21, "band_gap_eV": 0.0, "states_at_fermi_level_per_eV_per_atom": 0.28, "unenhanced_sommerfeld_coefficient_mJ_per_K2_per_mol_of_atoms": 0.67, "density_g_per_cm3": 8.58, "volume_Å3_per_atom": 12.94, "magnetic_order": "none", "formation_energy_with_spin_orbit_eV_per_atom": -1.662, "band_gap_with_spin_orbit_eV": 0.0, "states_at_fermi_level_with_spin_orbit_per_eV_per_atom": 0.28, "dimensions_of_bonding": 3, "is_polar": false, "nearest_neighbours_Å": {"Ta–N": 2.2, "Zr–N": 2.23}, "neighbours": {"Zr": "5 N at 2.23 to 2.32 Å, 9 Zr at 3.15 to 3.23 Å and 3 Ta (1 at 3.17 and 2 at 3.23 Å)", "Ta": "4 N at 2.20 Å and 12 Zr (4 at 3.17 and 8 at 3.23 Å)", "N": "1 Ta at 2.20 Å and 5 Zr at 2.23 to 2.32 Å"}, "lowest_mixture_of_other_formulas": [{"formula": "ZrN", "space_group": "P6_3/mmc", "share_of_atoms": 0.889, "formation_energy_eV_per_atom": -1.953, "structure_is_from": "our own calculations"}, {"formula": "Ta", "space_group": "P-42_1m", "share_of_atoms": 0.111, "formation_energy_eV_per_atom": -0.01, "lies_below_the_elements_reference": true, "structure_is_from": "the Materials Project"}], "energy_above_that_mixture_meV_per_atom": 73}, "notes_on_the_results": {"notes": ["Through its 5 N, Zr shares edges with 7 Zr and 1 Ta, and corners with 6 Zr (Zr–N–Zr 89 to 178°) and 3 Ta. Through its 4 N, Ta shares edges with 4 Zr, and corners with 12 Zr.", "The ZrN in the mixture lies 16 meV per atom below a measured form, which is in space group Fm-3m (COD 1538058).", "No lower state came from starting with parallel spins."]}, "run_times": {"relaxation_and_ground_state": ["The learned potential PET-MAD, first guess at the structure, which DFT may not use (9 atoms): 10 s on 4 vCPUs (Intel Xeon).", "r²SCAN single point, 5 runs (9 atoms): from 6 s (96 k-points, spin-polarised) to 10 s (320 k-points, spin-polarised, light settings) on 4 vCPUs, summing to 41 s.", "r²SCAN relaxation (9 atoms, 320 k-points, 5 steps): 9 s on 4 vCPUs (Intel Xeon 6975P-C).", "r²SCAN single point with band energies (9 atoms, 384 k-points, bands at 282 k-points): 5 s on 16 vCPUs (AMD EPYC).", "r²SCAN single point with density of states (9 atoms, 192 k-points, 1,536-point k-mesh for the density of states): 10 s on 4 vCPUs (AMD EPYC 9R45).", "r²SCAN+SOC single point with density of states (9 atoms, 192 k-points, 1,536-point k-mesh for the density of states): 13 s on 16 vCPUs (AMD EPYC).", "Together these used 9.5 vCPU-minutes."]}}